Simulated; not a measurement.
{"formula": "Cr2Rh3Ir3", "space_group": "Pm", "property": "magnetic ground state among collinear orders", "method": {"name": "r²SCAN", "program": "dft", "known_error": "On metals of V to Ni other than oxides and halides in our tests, it told rightly whether a magnet has a net moment or is an antiferromagnet in 82 of 96, made strong magnets' net moments 14% too large on average, and gave moments to 13 of 22 that have no magnetic order. Its competing phases and elements may have used any of our builds. Put on one zero, their energies agreed within 0.13 meV per atom in nine of ten, but about one magnetic run in fifty ended in another state."}, "notes": ["The moments are spins alone, and a site's is that within a sphere whose radius is about 0.4 of its atom's shortest bond.", "A label such as Cr1 counts that element's sites, in the structure's order.", "The values with spin–orbit coupling rest on a further run, with no atom moved and the spins started along c. All the others leave it out.", "r²SCAN puts the magnetic metals Cr, Fe and Co too low in energy beside many of their compounds, so one that has been made can seem unstable, most of all where that element is among its competing phases.", "Plain r²SCAN's moments in the antiferromagnetic metals that we tested were about right where the measured ones are large, but 1 to 2 μB too high where those are about 2 μB or less. Plain r²SCAN also gives moments, small or large, to many metals that have no magnetic order."], "caution": "Some of these results are doubtful; see the notes after them.", "values": {"magnetic_order": "antiferromagnetic", "kind_of_order_is_decided_in_this_method": false, "net_moment_μB_per_formula_unit": 0.0, "site_moments_μB": {"Cr1": [2.29, -2.29], "Cr2": [2.31, -2.31], "Rh1": [0.03, -0.03]}, "with_spin_orbit": {"sizes_of_spin_moments_μB": {"Cr": 2.32}}, "without_it_on_the_same_k_points": {"sizes_of_spin_moments_μB": {"Cr": 2.31}}, "list_of_orders": [{"order": "spins opposed in half of the Cr1–Cr2 pairs at 3.79 Å, half at 3.81 Å, all of the Cr1–Cr1 pairs at 4.30 Å and none of the Cr2–Cr2 pairs at 4.30 Å", "energy_meV_per_magnetic_atom": -5.4}, {"order": "the ground state's order (spins opposed in half of the Cr1–Cr2 pairs at 3.79 Å, half at 3.81 Å, all of the Cr1–Cr1 pairs at 4.30 Å and all of the Cr2–Cr2 pairs at 4.30 Å)", "energy_meV_per_magnetic_atom": -5.3}, {"order": "spins opposed in half of the Cr1–Cr2 pairs at 3.79 Å, half at 3.81 Å, none of the Cr1–Cr1 pairs at 4.30 Å and all of the Cr2–Cr2 pairs at 4.30 Å", "energy_meV_per_magnetic_atom": -0.9}, {"order": "parallel spins", "energy_meV_per_magnetic_atom": 0}, {"order": "spins opposed in all of the Cr1–Cr2 pairs at 3.79 Å, all at 3.81 Å, none of the Cr1–Cr1 pairs at 4.30 Å and none of the Cr2–Cr2 pairs at 4.30 Å", "energy_meV_per_magnetic_atom": 16.6}]}, "structure": {"cell": {"a": 5.393, "b": 4.303, "c": 5.404, "beta": 119.82}, "sites": [["Cr", "1a", 0, 0, 0], ["Cr", "1b", 0.3354, 0.5, 0.672], ["Rh", "1a", 0.0035, 0, 0.5032], ["Rh", "1a", 0.4988, 0, 0.5044], ["Rh", "1b", 0.8367, 0.5, 0.1686], ["Ir", "1a", 0.5, 0, 0.9993], ["Ir", "1b", 0.3314, 0.5, 0.1684], ["Ir", "1b", 0.8356, 0.5, 0.6723]], "relaxed_in": "r²SCAN", "starting_structure": "a calculated one from the Open Quantum Materials Database"}, "ground_state": {"method": "r²SCAN", "program": "dft", "energy_above_hull_meV_per_atom": 33}, "notes_on_the_results": {"notes": ["By their coarse meshes of k-points, the list's energies can be several meV off.", "Another structure of this formula, one from our own calculations in space group Amm2, lies 7 meV per atom below the crystal.", "The magnetic order is undecided, since the lowest states are too close to rank with confidence. One of them has a net moment of 1.2 μB per formula unit, and the values are for another. Spins are opposed in half of the Cr1–Cr2 pairs at 3.78 Å and in half at 3.81 Å. The spins form alternating (210) layers, 2.1 Å apart.", "This is the lowest state found from 16 collinear starts. The list's distances and energies, per Cr, are from rougher runs with fewer k-points, on the structure relaxed from parallel spins. With the two compared states relaxed and with the full k-points, this state lies 11.4 meV per Cr below parallel spins. The order that is lowest in the list ends 2.6 meV per Cr above this one. The list leaves out further states, from +50 up.", "In its magnetic order, a distortion shifts atoms by up to 0.02 Å, which is averaged out in the structure that is given."]}}